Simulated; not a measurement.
{"formula": "CaMgZnGa2", "space_group": "I-4m2", "property": "Bader charges", "method": {"name": "r²SCAN, with Bader's analysis of the density", "program": "our DFT code", "known_error": "In our tests on over 100 crystals, our DFT code's and VASP's mean charges of an element differed by 0.01 e in the median, and by about 0.3 e at most, in perchlorates, where our DFT code's match a calculation with all the electrons."}, "notes": ["A Bader charge is not an oxidation state: in a salt it's usually smaller, and in an alloy it also counts how the atoms share the space.", "Our own script averages the atoms' charges, and gives any maximum of the density on a bond between two like atoms of a non-metal or metalloid to those atoms.", "Electrons between the atoms, as in an electride, count as an atom's unless the density has a maximum there."], "structure": {"cell": {"a": 4.241, "c": 11.369}, "sites": [["Ca", "2a", 0, 0, 0], ["Mg", "2c", 0, 0.5, 0.25], ["Zn", "2d", 0, 0.5, 0.75], ["Ga", "4e", 0, 0, 0.392]], "relaxed_in": "r²SCAN", "starting_structure": "a calculated one from the Open Quantum Materials Database"}, "values": {"mean_charges_e": {"Ca": 1.39, "Mg": 1.48, "Zn": -0.43, "Ga": -1.22}, "mean_basin_volumes_Å3": {"Ca": 15.0, "Mg": 7.0, "Zn": 22.0, "Ga": 29.1}}, "ground_state": {"method": "r²SCAN", "program": "our DFT code", "energy_above_hull_meV_per_atom": 31, "magnetic_order": "none"}, "run_times": {"this_property": ["Our DFT code, r²SCAN single point with Bader charges (5 atoms, 864 k-points): 20 s on 4 vCPUs (AMD EPYC)."]}}